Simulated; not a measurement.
{"formula": "LaPtAs", "space_group": "I4_1md", "property": "Bader charges", "method": {"name": "r²SCAN, with Bader's analysis of the density", "program": "our DFT code", "known_error": "In our tests on over 100 crystals, our DFT code's and VASP's mean charges of an element differed by 0.01 e in the median, and by about 0.3 e at most, in perchlorates, where our DFT code's match a calculation with all the electrons."}, "notes": ["A Bader charge is not an oxidation state: in a salt it's usually smaller, and in an alloy it also counts how the atoms share the space.", "Our own script averages the atoms' charges, and gives any maximum of the density on a bond between two like atoms of a non-metal or metalloid to those atoms.", "Electrons between the atoms, as in an electride, count as an atom's unless the density has a maximum there.", "The values leave out spin–orbit coupling."], "caution": "The crystal's structure or ground state is in some doubt; see the notes after the results.", "values": {"mean_charges_e": {"La": 1.68, "Pt": -1.06, "As": -0.62}, "mean_basin_volumes_Å3": {"La": 21.4, "Pt": 25.0, "As": 21.9}}, "structure": {"cell": {"a": 4.242, "c": 15.16}, "sites": [["La", "4a", 0, 0, 0], ["Pt", "4a", 0, 0, 0.417], ["As", "4a", 0, 0, 0.5828]], "relaxed_in": "r²SCAN", "starting_structure": "a calculated one from the Alexandria database"}, "ground_state": {"method": "r²SCAN", "program": "our DFT code", "energy_above_hull_meV_per_atom": 26, "magnetic_order": "none"}, "notes_on_the_results": {"notes": ["The remaining notes are on the crystal's structure and ground state.", "The crystal lies 26 meV per atom above another structure of this formula, one built by analogy with a form of SmPtAs, in space group P6_3/mmc."]}, "run_times": {"this_property": ["Our DFT code, r²SCAN single point with Bader charges (6 atoms, 800 k-points): 54 s on 4 vCPUs (Intel Xeon)."]}}